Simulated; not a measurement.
{"formula": "La6AuIn", "space_group": "I4/mmm", "property": "plasma frequency and Fermi velocity", "method": {"name": "r²SCAN", "program": "The DFT code and BoltzTraP2 26.3.1", "known_error": "In our tests on 28 metals, its plasma frequencies missed the measured ones by 13% in the median and were mostly too high, most of all in the magnets Fe and FeSn, at 1.7 and 2.6 times the measured."}, "notes": ["BoltzTraP2 interpolated the bands from 187 irreducible k-points. The sums over the Fermi surface are at 300 K, without spin–orbit coupling. The plasma frequency is Drude's, unscreened. All electrons are taken to have one mean free path λ, which isn't calculated. Correlations that make electrons heavier are left out."], "values": {"plasma_frequency_eV": 2.95, "rms_fermi_velocity_1e5_m_per_s": 3.15, "resistivity_times_mean_free_path_1e-16_ohm_m2": 19.4, "lowest_plasma_frequency_eV": 2.72, "highest_plasma_frequency_eV": 3.05, "resistivity_times_mean_free_path_along_best_axis_1e-16_ohm_m2": 17.4, "resistivity_times_mean_free_path_along_worst_axis_1e-16_ohm_m2": 25.2}, "structure": {"cell": {"a": 5.636, "c": 16.264}, "sites": [["La", "4e", 0, 0, 0.277], ["La", "8g", 0, 0.5, 0.1091], ["Au", "2a", 0, 0, 0], ["In", "2b", 0, 0, 0.5]], "relaxed_in": "r²SCAN", "starting_structure": "a calculated one from the Alexandria database"}, "ground_state": {"method": "r²SCAN", "program": "dft", "energy_above_hull_meV_per_atom": 90, "magnetic_order": "none"}, "notes_on_the_results": {"notes": ["The plasma frequency is 3.05 eV in the ab plane and 2.72 along c, with a root mean square of 2.95. On their own k-mesh, these sums have 1.08 states per eV and atom at the Fermi level.", "The resistivity times λ is 17.4 × 10⁻¹⁶ Ω m² in the ab plane and 25.2 along c, with a harmonic mean of 19.4."]}, "run_times": {"this_property": ["r²SCAN single point with band energies, 2 runs (8 atoms, 200 k-points): 18 s (bands at 34 k-points) and 29 s (bands at 87 k-points) on 4 vCPUs (AMD EPYC).", "r²SCAN single point with band energies, 3 runs (8 atoms, 200 k-points): from 13 s (bands at 187 k-points) to 19 s (bands at 320 k-points) on 16 vCPUs (AMD EPYC), summing to 50 s.", "BoltzTraP2, band interpolation and Boltzmann transport, 3 runs (8 atoms): from 3 s (7 bands, 34 irreducible k-points) to 4 s (8 bands, 187 irreducible k-points) on 4 vCPUs (AMD EPYC), summing to 11 s.", "Together these used 17 vCPU-minutes."]}}